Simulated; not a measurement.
{"formula": "BiIn2GaS6", "space_group": "P2_1/m", "property": "point defect", "of": {"defect": "Bi vacancy"}, "method": {"name": "HSE06 supercell at one k-point, with the atoms held where r²SCAN+rVV10 left them after a search in PBEsol, and corrected for its size", "program": "VASP 6.6.1, with our DFT code for the band gap and the permittivities, and pydefect 0.10.1 for the correction", "known_error": "This sort of defect wasn't checked systematically, but donors' levels deeper than 0.1 eV were 0.3 eV from measured ones on average, and anion vacancies' 0.5 eV."}, "notes": ["Charges from +3 to −3 were calculated, in a supercell of 60 atoms whose images lie 11.2 Å apart. There, at one mean-value k-point, away from Γ, VASP relaxed 56 defect structures with PBEsol, and then, with r²SCAN+rVV10, the best at each charge that the defect held. A relaxation stops, often at its first step in the second functional, once it is predicted to gain under 4 meV more in the first or 8 meV in the second, and that gain is counted. One that runs out of steps may have up to 50 meV left. The size correction (after Kumagai and Oba) uses a static permittivity of 13 to 25 by axis.", "At a charge of −1 or above, the vacancy's holes can bond the anions around it in many ways. So further starting structures brought those anions together, or moved one towards the empty site. The most promising new structures, if any, were also relaxed in r²SCAN+rVV10, and count where it finds them clearly lower. A still lower one isn't ruled out.", "In such a compound of Bi, HSE06's gap may be too wide as well as too narrow, and the levels' depths err with it.", "The remaining notes are on the crystal's structure and ground state.", "Without spin–orbit coupling, the gap in r²SCAN+rVV10 of a compound of Pb, Bi or Po can be far wider than the real one, as it is in PbTe and Bi₂Te₃.", "With spin–orbit coupling a gap in r²SCAN+rVV10 is usually too narrow, so it needn't be nearer the real one than the gap without."], "caution": "Some of these results are doubtful; see the notes after them.", "values": {"host_band_gap_eV": 2.72, "stable_charges": [3, 1, -1, -3], "further_charges_may_be_stable": true, "transition_levels": [{"charges": "+3/+1", "above_valence_band_eV": 0.34, "below_conduction_band_eV": 2.38}, {"charges": "+1/-1", "above_valence_band_eV": 1.51, "below_conduction_band_eV": 1.21}, {"charges": "-1/-3", "above_valence_band_eV": 1.51, "below_conduction_band_eV": 1.21}]}, "structure": {"cell": {"a": 11.186, "b": 3.8, "c": 12.283, "beta": 116.81}, "sites": [["Bi", "2e", 0.0936, 0.25, 0.388], ["In", "2e", 0.2401, 0.25, 0.7764], ["In", "2e", 0.4498, 0.25, 0.3563], ["Ga", "2e", 0.6666, 0.25, 0.9058], ["S", "2e", 0.0109, 0.25, 0.7803], ["S", "2e", 0.2381, 0.25, 0.1309], ["S", "2e", 0.4584, 0.25, 0.7336], ["S", "2e", 0.6418, 0.25, 0.0769], ["S", "2e", 0.656, 0.25, 0.5688], ["S", "2e", 0.8593, 0.25, 0.396]], "relaxed_in": "r²SCAN+rVV10", "starting_structure": "a calculated one from the Materials Project"}, "ground_state": {"method": "r²SCAN+rVV10", "program": "our DFT code", "energy_above_hull_meV_per_atom": 0, "magnetic_order": "none"}, "notes_on_the_results": {"notes": ["VASP then ran HSE06 on eight of the defect's structures and on the perfect cell, with the atoms held. Those are the states that were stable in r²SCAN or might become so, and the hybrid hasn't tested any other charge. The valence-band top is the perfect cell's highest level, moved by r²SCAN's step from its k-point to the true top, and the gap of 2.7 eV is HSE06's by our DFT code. These values leave out spin–orbit coupling, which narrows the ground state's gap by 0.31 eV.", "As the Fermi level rises through the gap, the defect's charge goes from +3 to +1, then −1, then −3. (+3/+1) lies 0.34 eV above the valence-band top and 2.38 eV below the conduction-band bottom. It takes more than one electron at once, but there the charge +2 lies 0.05 eV higher, so near that a negative U isn't shown. (+1/−1) lies 1.51 eV above the valence-band top and 1.21 eV below the conduction-band bottom. It takes more than one electron at once (negative U), and there the charge 0 lies 0.61 eV higher. (−1/−3) lies 1.51 eV above the valence-band top and 1.21 eV below the conduction-band bottom. It takes more than one electron at once (negative U), and there the charge −2 lies 0.43 eV higher.", "Counting from the valence-band top, the study from r²SCAN+rVV10's energies, in the same gap, has (+3/+2) at 0.24 eV; (+2/+1) at 0.39 eV; (+1/−1) at 1.43 eV; (−1/−3) at 1.44 eV.", "At a charge of −3, its 7 nearest S (at first 2.66 to 3.22 Å away) move about 0.05 Å outwards. At a charge of −1, one S atom nearby moves 1.2 Å towards the site, and then has 1 S at 2.12 Å. At a charge of +1, one S atom nearby moves 2.3 Å, into the empty site, and then has 2 S at 2.08 Å. At a charge of +3, one S atom nearby moves 3.2 Å, into the empty site, and then has 3 S at 2.05 to 2.20 Å.", "At a charge of +3 it has in effect become S on Bi's site beside a vacancy of S. No barrier to that change was calculated, so a plain vacancy may persist, with other levels. Only the nearest neighbours are listed, so longer bonds may be left out."]}, "run_times": {"this_property": ["Our DFT code, r²SCAN single point, 2 runs (20 atoms): 8 s (24 k-points) and 22 s (84 k-points) on 4 vCPUs (AMD EPYC 9R45).", "Our DFT code, r²SCAN single point with band energies, 5 runs (20 atoms): from 17 s (24 k-points, bands at 45 k-points) to 27 s (24 k-points, bands at 57 k-points) on 4 vCPUs, summing to 1.8 min.", "Our DFT code, HSE06 single point with band energies (20 atoms, 20 k-points, bands at 5 k-points): 2.4 min on 32 vCPUs (AMD EPYC).", "Our DFT code, r²SCAN DFPT Γ-point phonons, permittivity and Born charges with their ground state (20 atoms, 40 k-points, further k-points of its own for the field's response): 2.2 min on 16 vCPUs (Intel Xeon).", "pydefect, finite-size charge corrections, 68 runs: 2 to 4 s each on 4 vCPUs, summing to 3.1 min.", "Its runs, timed or not, include those on the perfect crystal, and the semilocal search for the defect's structures."]}}